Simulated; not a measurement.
{"formula": "Ra2MnGe2O7", "space_group": "P-42_1m", "property": "electric field gradients and quadrupole couplings", "method": {"name": "r²SCAN+U (U = 1.7 eV on Mn)", "program": "dft", "known_error": "In our tests on 74 crystals, none a known magnet or with a U, 83 quadrupole couplings lay typically 10% from the measured ones, but small ones can be far off, and in four salts with nearly degenerate d orbitals Fe's Mössbauer splittings were mostly 1.6 to 3 times too large."}, "notes": ["The gradients are for atoms at rest. Vzz is the tensor's principal value of largest size. A coupling is the size of eQVzz/h, for the isotope's tabulated quadrupole moment Q (Stone, IAEA, INDC(NDS)-0833, 2021). A site's number counts its element's sites in the structure's order.", "We haven't compared a gradient at Ra with measurement, so the known error doesn't cover it.", "The gradients are those of the magnetic state, whose order, uneven filling of the orbitals or slight distortion can give a site a gradient or an asymmetry that the structure's symmetry forbids. Where it makes a site's atoms differ, the largest is given. An NQR line leaves out the hyperfine field of that order, which would split it.", "The values leave out spin–orbit coupling.", "The remaining notes are on the crystal's structure and ground state.", "Nearly all the compounds of Ra from which the hull is built are copies of like elements' compounds, so a missing competing phase is likelier than usual.", "In our tests on oxides of divalent Mn or Ni, the gap in r²SCAN with a U was mostly too narrow, by up to 1.8 eV.", "r²SCAN+U can choose the wrong magnetic order, or give one to a crystal that really has none."], "values": {"sites": {"Ra": {"Vzz_1e21_V_per_m2": -19.6, "asymmetry": 0.62}, "Mn": {"Vzz_1e21_V_per_m2": 5.41, "asymmetry": 0.0, "Vzz_axis": "along c", "isotope": "55Mn", "quadrupole_coupling_size_MHz": 43.2, "highest_NQR_line_MHz": 12.9}, "Ge": {"Vzz_1e21_V_per_m2": 8.73, "asymmetry": 0.72, "isotope": "73Ge", "quadrupole_coupling_size_MHz": 41.4, "highest_NQR_line_MHz": 6.6}, "O1": {"Vzz_1e21_V_per_m2": 9.99, "asymmetry": 0.44, "isotope": "17O", "quadrupole_coupling_size_MHz": 6.19, "highest_NQR_line_MHz": 1.79}, "O2": {"Vzz_1e21_V_per_m2": 9.76, "asymmetry": 0.06, "isotope": "17O", "quadrupole_coupling_size_MHz": 6.04, "highest_NQR_line_MHz": 1.81}, "O3": {"Vzz_1e21_V_per_m2": 8.84, "asymmetry": 0.26, "isotope": "17O", "quadrupole_coupling_size_MHz": 5.47, "highest_NQR_line_MHz": 1.62}}}, "structure": {"cell": {"a": 8.624, "c": 5.659}, "sites": [["Ra", "4e", 0.1654, 0.6654, 0.4916], ["Mn", "2a", 0, 0, 0], ["Ge", "4e", 0.3619, 0.8619, 0.0402], ["O", "2c", 0, 0.5, 0.8476], ["O", "4e", 0.3617, 0.8617, 0.7352], ["O", "8f", 0.0775, 0.1911, 0.8164]], "relaxed_in": "r²SCAN+U (U = 1.7 eV on Mn)", "starting_structure": "a guess, made by putting other elements into another crystal's structure, with its cell estimated from like compounds, by learned potentials and a fit to DFT's volumes"}, "ground_state": {"method": "r²SCAN+U", "program": "dft", "energy_above_hull_meV_per_atom": 0, "magnetic_order": "antiferromagnetic"}, "notes_on_the_results": {"notes": ["By Löwdin's projections, Mn's d orbitals hold 5.23 electrons, and dxy + dx²−y² − (dxz + dyz)/2 − dz² is +0.05, with z along the axis of Vzz. These counts move charge from anions to cations, so they compare only between sites with like neighbours, and to about 0.03 electron. A positive imbalance makes Vzz more positive, but uneven p orbitals, which aren't counted, often outweigh it."]}, "run_times": {"this_property": ["r²SCAN+U single point with electric field gradients (24 atoms, 90 k-points, spin-polarised): 57 s on 16 vCPUs (Intel Xeon).", "r²SCAN+U single point (24 atoms, 90 k-points, spin-polarised): 74 s on 16 vCPUs (Intel Xeon).", "Together these used 35 vCPU-minutes."]}}